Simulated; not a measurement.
{"formula": "ZnSnAs2", "space_group": "I-42d", "property": "the electronic and static permittivities, Born charges and optical vibrations at Γ", "method": {"name": "the dielectric response, starting from the crystal as relaxed in HSE06+D3", "program": "our DFT code", "run_in": "HSE06+D3", "as_run": ["Our DFT code calculated the response to a field and the vibrations at Γ by perturbation theory in HSE06+D3, for the relaxed crystal. The force constants come from a coarser k-mesh than usual, and are corrected by the change that r²SCAN shows between the two."], "by_quantity": ["birefringence: HSE06+D3, of the electrons alone, at long wavelengths; in size", "refractive index: HSE06+D3, of the electrons alone, at long wavelengths"], "in_general": "Perturbation theory gives the electronic permittivity and, except in most magnets, the Born charges. Where it can't take the ground state's functional, another stands in. Harmonic vibrations give the ions' part. Against measurements, r²SCAN's electronic permittivity was typically 5% off (HSE06's 2%), at worst 31% high or 66% low, and the top frequency 3%. Across 120 crystals, r²SCAN's static permittivity was typically 4% off below 20, and 21% above. Our DFT code gives the electrons' response and force constants. A repeat uses VASP. Our own scripts take slopes where runs give only forces or Berry phases, impose symmetry and sum rules, find the modes, and apply Gonze and Lee's formulas."}, "notes": ["Our DFT code calculated the response to a field and the vibrations at Γ by perturbation theory in HSE06+D3, for the relaxed crystal. The force constants come from a coarser k-mesh than usual, and are corrected by the change that r²SCAN shows between the two."], "values": {"electronic_permittivity": 11.6, "static_permittivity": 13.5, "refractive_index": 3.405, "birefringence": 0.009, "lowest_optical_vibration_at_Γ_in_cm⁻¹": 62, "highest_vibration_at_Γ_without_the_longitudinal_shift_in_cm⁻¹": 254, "highest_vibration_at_Γ_with_the_longitudinal_shift_in_cm⁻¹": 265}, "structure": {"cell": {"a": 5.799, "c": 11.621}, "sites": [["Zn", "4a", 0, 0, 0], ["Sn", "4b", 0, 0, 0.5], ["As", "8d", 0.2287, 0.25, 0.125]], "relaxed_in": "HSE06+D3", "starting_structure": "a measured one from the Crystallography Open Database"}, "notes_on_the_results": {"notes": ["Electronic permittivity ε∞, with the ions held: 11.58 in the plane of a and b and 11.64 along c, with a mean of 11.60. Well below the gap and above the vibrations, the mean gives a refractive index of 3.405, and the birefringence is 0.009, with the higher index for a field along c.", "Born charges in e, as means over directions: Zn +1.85, Sn +2.30, As −2.07 (principal values −2.31, −1.97 and −1.94).", "Static permittivity, with the ions free and the cell held: 13.4 in the plane of a and b and 13.6 along c, with a mean of 13.5. Of the 1.87 that the ions add to the mean, 0.96 comes from the vibration at 245 cm⁻¹ (kinetic energy 57% As and 35% Sn), 0.52 from that at 244 cm⁻¹ (59% As, 30% Sn and 11% Zn) and 0.15 from that at 239 cm⁻¹ (58% As and 40% Zn). The polar vibrations' mean frequency, weighted by what each adds and taken over inverse squares, is 241 cm⁻¹. That leaves out those under 176 cm⁻¹, which together add only 0.05.", "Optical vibrations at Γ, without the longitudinal shift, in cm⁻¹: 62* (×2), 81*, 86, 92* (×2), 176* (×2), 195, 197, 201, 215, 239* (×2), 242* (×2), 244*, 245* (×2), 251, 254*. Those marked * are infrared-active. The lowest one's kinetic energy is 38% As, 31% Sn and 31% Zn, and the highest one's 64% As and 32% Zn. With the field that a long polar wave brings, the highest frequency in any direction is 265 cm⁻¹, and that vibration's kinetic energy is 53% As, 36% Zn and 10% Sn."]}, "run_times": {"this_calculation": ["Our DFT code, HSE06+D3 DFPT Γ-point phonons with their ground state (8 atoms, 32 k-points): 6.0 min on 16 vCPUs (Intel Xeon).", "Our DFT code, r²SCAN DFPT Γ-point phonons with their ground state (8 atoms, 32 k-points): 2.3 min on 4 vCPUs (Intel Xeon).", "Our DFT code, r²SCAN DFPT Γ-point phonons with their ground state (8 atoms, 200 k-points): 8.3 min on 16 vCPUs (Intel Xeon).", "Our DFT code, HSE06 single point (8 atoms, 75 k-points): 44 s on 16 vCPUs (Intel Xeon).", "Our DFT code, HSE06 DFPT permittivity and Born charges with their ground state (8 atoms, 75 k-points, 672-point non-uniform k-mesh for the field's response in a reduced basis, 2×2×2 k-mesh for the exact exchange in that response): 30 min on 32 vCPUs (AMD EPYC).", "Together these used 20 vCPU-hours."]}}